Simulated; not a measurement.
{"formula": "RbLiThTe3", "space_group": "Cmcm", "property": "Bader charges", "method": {"name": "r²SCAN+rVV10, with Bader's analysis of the density", "program": "our DFT code", "known_error": "In our tests on over 100 crystals, our DFT code's and VASP's mean charges of an element differed by 0.01 e in the median, and by about 0.3 e at most, in perchlorates, where our DFT code's match a calculation with all the electrons."}, "notes": ["Sites are numbered by element in the order of the structure's list, and are given only where an element's atoms differ by 0.05 e or more.", "A Bader charge is not an oxidation state: in a salt it's usually smaller, and in an alloy it also counts how the atoms share the space.", "Our own script averages the atoms' charges, and gives any maximum of the density on a bond between two like atoms of a non-metal or metalloid to those atoms.", "The values leave out spin–orbit coupling.", "The remaining notes are on the crystal's structure and ground state.", "The gap in r²SCAN+rVV10 is typically 20 to 30% too narrow, by our tests.", "With spin–orbit coupling a gap in r²SCAN+rVV10 is usually too narrow, so it needn't be nearer the real one than the gap without."], "values": {"mean_charges_e": {"Rb": 0.81, "Li": 0.87, "Th": 2.06, "Te": -1.24}, "charges_of_unlike_sites_e": {"Te1": -1.3, "Te2": -1.22}, "mean_basin_volumes_Å3": {"Rb": 29.7, "Li": 3.9, "Th": 24.0, "Te": 51.5}}, "structure": {"cell": {"a": 4.582, "b": 15.536, "c": 11.92}, "sites": [["Rb", "4c", 0, 0.2553, 0.25], ["Li", "4c", 0, 0.5376, 0.25], ["Th", "4a", 0, 0, 0], ["Te", "4c", 0, 0.938, 0.25], ["Te", "8f", 0, 0.3681, 0.5541]], "relaxed_in": "r²SCAN+rVV10", "starting_structure": "a calculated one from the Open Quantum Materials Database"}, "ground_state": {"method": "r²SCAN+rVV10", "program": "our DFT code", "energy_above_hull_meV_per_atom": 0, "magnetic_order": "none"}, "run_times": {"this_property": ["Our DFT code, r²SCAN+rVV10 single point with Bader charges (12 atoms, 96 k-points): 66 s on 4 vCPUs (Intel Xeon)."]}}